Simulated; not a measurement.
{"formula": "CaWO4", "space_group": "I4_1/a", "property": "sound speeds, the Debye temperature, and rough estimates of the thermal conductivity", "method": {"name": "Christoffel's equation for sound, starting from the crystal as relaxed in vdW-DF3-opt2", "program": "VASP 6.6.1", "run_in": "vdW-DF3-opt2", "by_quantity": ["Debye temperature, longitudinal speed of sound, transverse speed of sound: vdW-DF3-opt2, from the elastic constants"], "in_general": "The elastic constants, from strained cells in the ground state's own method, give the speeds and the Debye temperature. Cahill's model gives the conductivity of a glass, and Slack's formula a rough one for the crystal, with no scattering calculated and the anharmonicity guessed from Poisson's ratio. In our test on 51 measured crystals, with r²SCAN's elastic constants, Slack's was typically off by a factor of 2.6, either way. The ground state's own program gives the stresses. Our own scripts fit the elastic constants to them, and apply the published formulas."}, "structure": {"origin_choice": 2, "cell": {"a": 5.237, "c": 11.314}, "sites": [["Ca", "4a", 0, 0.25, 0.125], ["W", "4b", 0, 0.25, 0.625], ["O", "16f", 0.1558, 0.0073, 0.7117]], "relaxed_in": "vdW-DF3-opt2", "starting_structure": "a measured one from the Crystallography Open Database"}, "values": {"longitudinal_sound_speed_of_a_polycrystal_in_km/s": 4.61, "shear_sound_speed_of_a_polycrystal_in_km/s": 2.41, "Debye_mean_of_the_sound_speeds_in_km/s": 2.67, "highest_sound_speed_in_any_direction_in_km/s": 5.23, "lowest_sound_speed_in_any_direction_in_km/s": 1.78, "acoustic_impedance_of_a_polycrystal_in_MRayl": 28.4, "Debye_temperature_from_the_elastic_constants_in_K": 339, "least_lattice_thermal_conductivity_at_300_K_by_Cahill's_model_in_W/(m_K)": 0.87, "lattice_thermal_conductivity_at_300_K_by_Slack's_formula_in_W/(m_K)": 2.5}, "notes_on_the_results": {"notes": ["Sound, from the elastic constants by VASP's vdW-DF3-opt2: in a polycrystal 4.61 km/s lengthwise and 2.41 in shear, from a bulk modulus of 83.1 GPa, a shear modulus of 35.8 GPa and a density of 6.16 g/cm³. Its acoustic impedance is 28.4 MRayl.", "The three waves' speeds in km/s are 4.98, 2.38 and 2.29 along a; 4.61, 2.29 and 2.29 along c. Over all directions they range from 1.78 to 5.23.", "Debye temperature: 339 K, from a mean speed of 2.67 km/s, which is over the single crystal's directions and weights the slowest waves most.", "Cahill's model gives 0.87 W/(m K) at 300 K for the conductivity that its lattice would have as a glass, which is roughly the least that it could have.", "Slack's formula gives 2.5 W/(m K) at 300 K, for 12 atoms in the primitive cell and a Grüneisen parameter of 1.85, which is only guessed from Poisson's ratio, 0.31. No scattering of phonons was calculated."]}, "run_times": {"this_calculation": ["The learned potential PET-OMat, finite-difference Hessian to precondition DFT's relaxation, 5 runs (12 atoms): 10 to 14 s each on 4 vCPUs (AMD EPYC), summing to 59 s.", "VASP, vdW-DF3-opt2 relaxation in a fixed cell for the elastic constants, 5 runs (12 atoms, 128 k-points): from 2.2 min (2 steps) to 13 min (5 steps) on 16 vCPUs, summing to 42 min.", "Together these used 11 vCPU-hours."]}}